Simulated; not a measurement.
{"reaction": "SnH3(OMe) → SnH4 + HCHO", "what": "β-Hydride elimination from OMe in trihydrido(methoxo)tin, in the gas", "ligands": {"OMe": "methoxo"}, "about": "Each species is calculated as one uncharged molecule in vacuum, in its lowest form found, whatever its form in a real solid, liquid or vapour. Molecules are chosen to fill series, and some have never been made.", "series": ["β-Hydride elimination from OMe in MH3(OMe), in the gas", "β-Hydride elimination from X in SnH3X, in the gas", "β-Hydride elimination from OMe in Sn(OMe)Z3, in the gas"], "method": {"program": "The DFT code, in Gaussian basis sets, with all electrons and scalar relativity (X2C).", "structures": "Shapes, conformers and spins were searched with the learned potential OrbMol-v2. The lowest few of each spin were then relaxed in PBE0-D3(BJ), which also gave the harmonic vibrations. That used x2c-TZVPPall on C and H, and the energies' basis on other atoms.", "energies": "Single points on those structures, each with a search for lower electronic states, in x2c-TZVPPall (quadruple zeta from K on) with added diffuse functions, and with no counterpoise correction. Open shells are unrestricted, and so is a singlet where that lowers it. Each species has the spin that is lowest in ωB97M-V, which is the main method. ωB97M(2) is a double hybrid.", "CCSD(T)": "On restricted Hartree–Fock orbitals, in x2c-TZVPPall, plus MP2's change on going to x2c-QZVPPall with added diffuse functions. Hf to Hg instead have cc-pwCVTZ-PP and cc-pwCVQZ-PP, with core potentials. The valence is correlated, with any shells just under it, and the rest is frozen. It isn't extrapolated to a complete basis.", "thermal_terms": "An ideal gas at 1 bar, of rigid rotors with PBE0-D3(BJ)'s unscaled harmonic vibrations. The entropy of modes under about 100 cm⁻¹ is damped by Grimme's formula. Only one conformer counts, so entropies and free energies of floppy molecules are rough. All the methods share these terms, and the spin–orbit shift.", "charges_and_bond_orders": "Intrinsic charges and spin populations come from the DFT code's own form of intrinsic atomic orbitals, and bond orders are Wiberg–Mayer indices in similar orbitals.", "spin_orbit_coupling": "Its shift is that of self-consistent two-component PBE0, in a triple-zeta basis with spin–orbit core potentials on heavy atoms. A light degenerate radical has its first-order lowering instead, and a free F, Cl or Br atom has its hydride's shift plus that lowering (an atom's from the DFT code's built-in PBE atom)."}, "check_against_measurements": "This kind of step is unchecked, as the check had no such case. On 16 measured enthalpies of reductive elimination (of H2, CH4, SiH4 or a halogen, mostly from groups 13 and 14), ωB97M-V is off by a mean of 11 kJ/mol (3.7%), and passes the marks that were set beforehand.", "check_of_the_search": "Of 139 random reactions that were searched again, with 2.5 times the effort and other random starts, 0 of 263 species and 2 of 32 saddles came out over 4 kJ/mol lower. The largest fall in a barrier was 41 kJ/mol (13%). The reaction enthalpies moved by a mean of 0.1 kJ/mol (0.04%). That leaves out 1 whose repeat hadn't ended.", "products_less_reactants": {"enthalpy_at_298_K_kJ_per_mol": {"ωB97M-V": 96.4, "PBE0-D3(BJ)": 103.8, "r²SCAN-D4": 104.8, "ωB97M(2)": 97.0, "CCSD(T)": 95.2}, "agreement": "The 5 values agree on its sign. They span 10 kJ/mol, or 10% of ωB97M-V's.", "its_parts_kJ_per_mol": {"ωB97M-V electronic energy": 116.2, "spin–orbit shift": -0.2, "PBE0-D3(BJ) zero-point energy": -23.0, "heating to 298 K": 3.4}, "PBE0-D3(BJ)_entropy_at_298_K_J_per_mol_K": 125, "ωB97M-V_Gibbs_energy_at_1_bar_kJ_per_mol": {"298 K": 59, "500 K": 33, "700 K": 7}, "D3(BJ)_dispersion's_part_of_PBE0's_value_kJ_per_mol": 5.4}, "barrier": {"path": "One step, in the reactant's spin, in which a hydrogen moves from the ligand's β carbon to the centre, through a four-membered ring. No other mechanism was searched, and one may be faster.", "search": "It's the lowest found in 16 tries with the learned potential OrbMol-v2, refined in PBE0-D3(BJ). It was followed downhill to both sides in PBE0-D3(BJ) too.", "check_against_measurements": "This reaction counts as unchecked, as the check had too few cases like it. A check on 9 measured activation energies (of β-hydride elimination from alkyls of B, Al and Ga, and of the decay of SiH4, Si2H6 and GeH4) missed its marks, as only 5 gave a saddle in PBE0. With ωB97M-V added for such saddles, 9 of the same cases give one, and ωB97M-V is off by a mean of 10 kJ/mol (6.3%), and most on Si2H6, whose saddle lies under its products. Its changes between like molecules are 83% off, and too few are clear for a verdict.", "from_the_separate_reactants_to_the_saddle_without_tunnelling": {"enthalpy_at_298_K_kJ_per_mol": {"ωB97M-V": 227.3, "PBE0-D3(BJ)": 217.8, "r²SCAN-D4": 212.3, "ωB97M(2)": 233.1, "CCSD(T)": 232.2}, "agreement": "The 5 values agree on its sign. They span 21 kJ/mol, or 9% of ωB97M-V's.", "its_parts_kJ_per_mol": {"ωB97M-V electronic energy": 244.0, "spin–orbit shift": -0.1, "PBE0-D3(BJ) zero-point energy": -15.6, "heating to 298 K": -1.0}, "PBE0-D3(BJ)_entropy_at_298_K_J_per_mol_K": -8, "ωB97M-V_Gibbs_energy_at_1_bar_kJ_per_mol": {"298 K": 230, "500 K": 231, "700 K": 233}, "D3(BJ)_dispersion's_part_of_PBE0's_value_kJ_per_mol": -0.8}, "saddle_in_PBE0-D3(BJ)": {"imaginary_wavenumber_cm⁻¹": 716, "breaking": [{"bond": "C–H", "length_Å": 1.388, "order": 0.48}, {"bond": "Sn–O", "length_Å": 2.379, "order": 0.16}], "forming": [{"bond": "Sn–H", "length_Å": 1.889, "order": 0.35}], "moving_hydrogen's_intrinsic_charge_e": -0.07, "centre's_intrinsic_charge_e": 0.93, "atoms_Å": "Sn 0.000 0.000 0.000; H -0.058 1.243 1.228; H -0.406 -1.473 0.728; H -0.678 0.634 -1.416; C 2.172 -0.810 -1.076; O 1.137 -1.418 -1.535; H 1.881 0.134 -0.102; H 2.703 -0.077 -1.713; H 2.879 -1.354 -0.421"}}, "rates": {"method": "Transition-state theory for this one path, with no tunnelling or recrossing. It's capped where the step or its reverse would outrun the collisions of hard spheres 5 Å across. It's the forward rate alone, in the high-pressure limit, so a small molecule at a reactor's pressure can be far slower, and a surface far faster. The rates aren't checked against measurements, and an error of 10 kJ/mol changes one 8-fold at 300 °C. The methods share their entropies, whose error can be tenfold too, and isn't in the spread.", "200 °C": {"log10_of_the_rate_per_s": {"ωB97M-V": -12.5, "PBE0-D3(BJ)": -11.5, "r²SCAN-D4": -10.8, "ωB97M(2)": -13.1, "CCSD(T)": -13.0}, "spread_across_methods_in_powers_of_ten": 2.3, "in_ωB97M-V": {"set_by": "the saddle", "ΔH_kJ_per_mol": 227, "log10_of_the_prefactor_of_exp(−ΔH/RT)_per_s": 12.5}}, "300 °C": {"log10_of_the_rate_per_s": {"ωB97M-V": -8.0, "PBE0-D3(BJ)": -7.2, "r²SCAN-D4": -6.7, "ωB97M(2)": -8.6, "CCSD(T)": -8.5}, "spread_across_methods_in_powers_of_ten": 1.9, "in_ωB97M-V": {"set_by": "the saddle", "ΔH_kJ_per_mol": 227, "log10_of_the_prefactor_of_exp(−ΔH/RT)_per_s": 12.6}}, "400 °C": {"log10_of_the_rate_per_s": {"ωB97M-V": -4.9, "PBE0-D3(BJ)": -4.2, "r²SCAN-D4": -3.7, "ωB97M(2)": -5.4, "CCSD(T)": -5.3}, "spread_across_methods_in_powers_of_ten": 1.6, "in_ωB97M-V": {"set_by": "the saddle", "ΔH_kJ_per_mol": 226, "log10_of_the_prefactor_of_exp(−ΔH/RT)_per_s": 12.7}}}, "species": [{"species": "SnH3(OMe)", "name": "trihydrido(methoxo)tin", "formula": "CH6OSn", "spin": "singlet", "starts_relaxed": {"by the learned potential": 16, "by DFT, until clearly higher": 1}, "in_PBE0-D3(BJ)": {"bonds_to_the_centre": [{"ligand": "H", "count": 2, "distances_Å": {"Sn–H": 1.711}, "bond_order": 0.92, "relaxed_force_constant_N_per_m": 218, "ligand's_intrinsic_charge_e": -0.16}, {"ligand": "H", "count": 1, "distances_Å": {"Sn–H": 1.7}, "bond_order": 0.95, "relaxed_force_constant_N_per_m": 228, "ligand's_intrinsic_charge_e": -0.13}, {"ligand": "OMe", "count": 1, "distances_Å": {"Sn–O": 1.97}, "bond_order": 0.72, "relaxed_force_constant_N_per_m": 316, "ligand's_intrinsic_charge_e": -0.5}], "angles_degrees": {"H–Sn–H": [111, 113], "H–Sn–O": [104, 107]}, "centre's_charge_e": {"intrinsic": 0.95, "Bader": 1.67}, "dipole_moment_D": 1.41, "highest_filled_level_eV": -7.53, "orbital_gap_eV": 6.99, "zero_point_energy_kJ_per_mol": 161.1, "entropy_at_298_K_J_per_mol_K": 322, "strongest_harmonic_infrared_bands_[cm⁻¹,km/mol]": [[496, 90], [686, 158], [1121, 182], [1932, 260], [1978, 125]], "atoms_Å": "Sn 0.000 0.000 0.000; H 0.342 1.123 1.245; H -1.119 -1.195 0.457; H -0.416 0.801 -1.454; C 2.803 -0.313 -0.750; O 1.656 -1.011 -0.343; H 3.135 0.423 -0.004; H 2.659 0.215 -1.703; H 3.614 -1.033 -0.889"}}, {"species": "SnH4", "name": "tin tetrahydride", "formula": "H4Sn", "spin": "singlet", "starts_relaxed": {"by the learned potential": 16, "by DFT, until clearly higher": 3}, "in_PBE0-D3(BJ)": {"bonds_to_the_centre": [{"ligand": "H", "count": 4, "distances_Å": {"Sn–H": 1.706}, "bond_order": 0.96, "relaxed_force_constant_N_per_m": 222, "ligand's_intrinsic_charge_e": -0.14}], "angles_degrees": {"H–Sn–H": [109, 110]}, "centre's_charge_e": {"intrinsic": 0.55, "Bader": 1.38}, "dipole_moment_D": 0.0, "highest_filled_level_eV": -9.16, "orbital_gap_eV": 8.84, "zero_point_energy_kJ_per_mol": 68.0, "entropy_at_298_K_J_per_mol_K": 229, "strongest_harmonic_infrared_bands_[cm⁻¹,km/mol]": [[682, 427], [1955, 525]], "atoms_Å": "Sn 0.000 0.000 0.000; H 1.240 -0.938 -0.701; H 0.524 1.616 0.150; H -0.377 -0.620 1.543; H -1.387 -0.060 -0.990"}}, {"species": "HCHO", "name": "formaldehyde", "formula": "CH2O", "smiles": "C=O", "spin": "singlet"}], "run_times": ["search over shapes, conformers and spins, with the learned potential OrbMol-v2, 3 runs (4 to 9 atoms): 12 to 26 s each on 4 vCPUs (AMD EPYC, Intel Xeon).", "PBE0-D3(BJ) relaxations and vibrations, in the DFT code, 3 runs (4 to 9 atoms): 8 to 99 s each on 4 vCPUs (AMD EPYC).", "single points in four functionals, with PBE0's charges and bond orders, in the DFT code, 4 runs (4 to 9 atoms): 11 to 63 s each on 4 vCPUs (AMD EPYC).", "PBE0 single points without and with spin–orbit coupling, in the DFT code, 4 runs (4 to 9 atoms): 3 to 9 s each on 4 vCPUs (AMD EPYC).", "CCSD(T) in a triple-zeta basis, and MP2 in a quadruple-zeta one, in the DFT code, 2 runs (9 atoms): 19 to 21 s each on 8 vCPUs (AMD EPYC).", "CCSD(T) in a triple-zeta basis, and MP2 in a quadruple-zeta one, in the DFT code, 2 runs (4 to 5 atoms): 4 to 11 s each on 4 vCPUs (AMD EPYC).", "search for the saddle point, with the learned potential OrbMol-v2 (9 atoms): 79 s on 4 vCPUs (AMD EPYC).", "PBE0-D3(BJ) saddle search and vibrations, in the DFT code (9 atoms): 184 s on 4 vCPUs (AMD EPYC)."]}